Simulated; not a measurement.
{"formula": "Li2CuCl3", "space_group": "Imm2", "property": "electric field gradients and quadrupole couplings", "method": {"name": "r²SCAN", "program": "dft", "known_error": "In our tests on 74 crystals, 83 quadrupole couplings of various elements lay typically 10% from the measured ones, and within 25% four times in five, though small ones can be far off."}, "notes": ["The gradients are for atoms at rest. Vzz is the tensor's principal value of largest size. A coupling is the size of eQVzz/h, for the isotope's tabulated quadrupole moment Q (Stone, IAEA, INDC(NDS)-0833, 2021). A site's number counts its element's sites in the structure's order.", "The remaining notes are on the crystal's structure and ground state.", "r²SCAN binds monovalent Cu in halides too weakly against divalent Cu and the metal, by 0.3 to 0.5 eV for each Cu atom in our tests against measurement. So it makes the real CuCl, CuBr and CuI unstable, and halides with less Cu too stable.", "r²SCAN puts Cu's and Ag's filled d levels too high, so such a compound's gap is typically 1 to 2 eV too narrow, and can close."], "caution": "Some of these results are doubtful; see the notes after them.", "structure": {"cell": {"a": 3.851, "b": 11.508, "c": 5.399}, "sites": [["Li", "4d", 0, 0.3345, 0], ["Cu", "2a", 0, 0, -0.0019], ["Cl", "2b", 0, 0.5, 0.741], ["Cl", "4d", 0, 0.1656, 0.7507]], "relaxed_in": "r²SCAN", "starting_structure": "a calculated one from the Alexandria database"}, "values": {"sites": {"Li": {"Vzz_1e21_V_per_m2": 0.005, "asymmetry": 0.24, "isotope": "7Li", "quadrupole_coupling_size_MHz": 0.0052, "highest_NQR_line_MHz": 0.0026}, "Cu": {"Vzz_1e21_V_per_m2": 0.28, "asymmetry": 0.61, "Vzz_axis": "along c", "isotope": "63Cu", "quadrupole_coupling_size_MHz": 1.47, "highest_NQR_line_MHz": 0.781}, "Cl1": {"Vzz_1e21_V_per_m2": 4.83, "asymmetry": 0.89, "isotope": "35Cl", "quadrupole_coupling_size_MHz": 9.55, "highest_NQR_line_MHz": 5.36}, "Cl2": {"Vzz_1e21_V_per_m2": 4.32, "asymmetry": 0.03, "isotope": "35Cl", "quadrupole_coupling_size_MHz": 8.53, "highest_NQR_line_MHz": 4.26}}}, "ground_state": {"method": "r²SCAN", "program": "dft", "energy_above_hull_meV_per_atom": 22, "magnetic_order": "none"}, "notes_on_the_results": {"notes": ["By Löwdin's projections, Cu's d orbitals hold 9.91 electrons, and dxy + dx²−y² − (dxz + dyz)/2 − dz² is 0.00, with z along the axis of Vzz. These counts move charge from anions to cations, so they compare only between sites with like neighbours, and to about 0.03 electron. A positive imbalance makes Vzz more positive, but uneven p orbitals, which aren't counted, often outweigh it.", "Where the asymmetry is near 1, Vzz's sign and axis say little.", "The remaining notes are on the crystal's structure and ground state.", "Learned potentials relaxed some other structures of this formula and put them higher, and DFT didn't calculate them, so one may still be lower."]}, "run_times": {"this_property": ["r²SCAN single point with electric field gradients (6 atoms, 320 k-points): 15 s on 4 vCPUs (Intel Xeon).", "r²SCAN single point (6 atoms, 320 k-points): 19 s on 4 vCPUs (Intel Xeon).", "Together these used 2.3 vCPU-minutes."]}}